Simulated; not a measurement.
{"step": "MoO2Br2* + H* → MoO2Br* + HBr*", "face": "Mo₃Si(110)", "about": "Part of a network of reactions for the thermal atomic layer deposition of Mo3Si on itself. The slab was cut from the crystal at rev-vdW-DF2's lattice (a = 4.891 Å), and is 6.7 Å thick, with its lowest 44% of atoms held and Si outermost. In rev-vdW-DF2 it had the lowest surface energy of 15 endings of 5 low-index faces that aren't polar, each in its smallest cell, at chemical potentials midway between those of the film's equilibria with its two neighbouring solids. In rev-vdW-DF2's tests of this slab with Cl, CO and an adatom, a finer k-mesh than the energies' moved an energy of adsorption by up to 0.008 eV (0.5%), a wider cell (where the site was the same) by 0.005 eV (0.3%), and more held layers by 0.05 eV (3.1%), where the percentages are of those energies' mean size.", "method": "Plane-wave PAW DFT in our DFT code. rev-vdW-DF2 made the structures and vibrations, from starts that learned potentials proposed, and r²SCAN+rVV10, optB88-vdW and RPBE are single points on those structures. optB88-vdW is close kin to rev-vdW-DF2, so their agreement shows little, and RPBE has no dispersion, so it binds large fragments too weakly. A star marks what is adsorbed. Each fragment is alone in its cell on a clean face, where a film that grows is crowded and rough. Energies are electronic, with no zero-point energy unless they say so. The slab is Mo48Si24, with its lowest 32 atoms held, in a cell of 1.35 nm² by 22.5 Å, with a dipole correction. Its k-mesh is 2×2 shifted for structures and 3×3 shifted for energies, which are extrapolated from a Gaussian smearing of 0.2 eV. Each energy had a search for lower electronic states. rev-vdW-DF2's also tested for a magnet, and the other methods have spin only where it found one. Wavenumbers are with the slab held still, so by the reduced mass the stretch of a bond to one of its atoms is too low, by up to about half where that atom is much the lighter. Reactants and products are each at their lowest found, and apart, from runs that aren't among those timed here. For a metal complex that any cycle doses, a whole silane, H2, O2, O3 and N2O, that is only among the forms in which it lands from the gas. Atoms count as bonded within 1.22 times the sum of their covalent radii plus 0.1 Å, and hollows of different stacking aren't told apart.", "search": "The learned potential PET-MAD began 18 scans and 40 guesses with the bonds half made, and refined the lowest, which it also tried at 24 other places. Another learned potential climbed from 32 copies of the lowest tops. DFT tried 1 of the lowest paths, and a lower one may exist. Moves between sites and conformers are taken to be faster than the step. One calculator jumped between all these structures, which is the likely cause of any warning on its trajectory's energy.", "known_errors": ["Against 15 barriers of small molecules on Ru, Rh, Ir and NiAl, derived from measurements (three are those of functionals that match molecular beams, one of them RPBE), the mean absolute error was 0.41 eV (46% of the mean size) in rev-vdW-DF2, 0.50 (55%) in r²SCAN+rVV10, 0.35 (39%) in optB88-vdW and 0.16 (18%) in RPBE. On average rev-vdW-DF2 put the 7 from the gas 0.56 eV (77%) too low, the 5 splittings on the surface 0.29 eV (31%) too low and the 3 recombinations 0.28 eV (22%) too high. In rev-vdW-DF2, 29 differences between them of over 0.2 eV (0.87 on average) were 58% off, and 86% had the right sign. So rev-vdW-DF2 missed our pass mark (0.2 eV and 25%, with differences under 50% off and 85% right in sign). RPBE met it. Trends between faces are barely tested. No measured case had a halogen, a precursor or a large ligand, or was on Mo or a silicide.", "In all 26 whole reactions that were checked against tabulated enthalpies (of metal halides, carbonyls and RuO₄), all four methods put the way from the gaseous precursor to the film too far uphill, by a mean 1.6 to 1.9 eV a molecule (47% to 57% of the mean size). Their spread doesn't show this error, and how it's shared among the steps is unknown.", "A random 162 steps were searched again on PET-MAD alone, about three times as hard and from another seed. In rev-vdW-DF2 its top was over 0.1 eV lower (about 14% of a typical barrier) in 24, and that much higher in 11. Only 10 of the lower ones were converged saddles that lead to the products, and those were at most 0.5 eV lower.", "As a test of the program alone, VASP made r²SCAN+rVV10 single points on the same structures for 1099 steps of smaller fragments without spin. Its barriers differed from our DFT code's by a mean 0.004 eV (0.6% of their mean size), and by at most 0.03."], "outcome": "On the lowest proposed path DFT couldn't converge this step's saddle, so the barrier is only an estimate, which may be too high or too low. The top is no stationary point: DFT relaxed it with its reacting coordinates held where PET-MAD's path was highest, and with springs on any other bond within the adsorbate that was about to part. ", "reaction_energy_eV": {"rev-vdW-DF2": 1.03, "r²SCAN+rVV10": 1.11, "optB88-vdW": 1.0, "RPBE": 0.6, "range": "0.51 eV, 55% of their mean size (0.11 eV without RPBE)", "signs": "agree"}, "in_rev-vdW-DF2": {"apart": {"MoO2Br2*": "Mo to 3 Mo and 3 Si; Br to 1 Mo (×2); O to 1 Mo and 1 Si (×2)", "H*": "H to 3 Mo", "MoO2Br*": "Mo to 3 Mo and 2 Si; Br to 1 Mo and 1 Si; O to 1 Si; O to 1 Mo and 1 Si", "HBr*": "Br to 1 Mo"}, "at_the_top": {"bonds_to_the_slab_Å": {"Mo1–Si(s)": [2.39, 3.04, 3.19], "Mo1–Mo(s)": [2.66, 2.72, 2.83], "Br2–Mo(s)": [2.86], "O4–Si(s)": [1.71], "O4–Mo(s)": [2.22], "O5–Si(s)": [1.69], "O5–Mo(s)": [2.22]}, "own_bonds_Å": {"Mo1–Br2": 2.67, "Mo1–O4": 2.04, "Mo1–O5": 2.08, "Br3–H6": 1.44}, "bader_charge_e": -2.36, "bader_charges_e": {"Mo1": 0.88, "Br2": -0.48, "Br3": -0.17, "O4": -1.34, "O5": -1.34, "H6": 0.1}, "work_function_eV": {"clean": 4.7, "with_it": 5.15}, "d_band_centre_of_the_bonded_atoms_when_clean_eV": -0.34, "largest_move_of_a_slab_atom_Å": 0.21, "wavenumbers_cm-1": "210i 87i 9 37 51 63 78 103 149 199 203 243 290 438 464 559 624 2330"}}, "run_times": ["a search for a fragment's poses with the learned potential PET-MAD (77 atoms): 1,383 s on 16 vCPUs (AMD EPYC).", "a search for a step's saddles with the learned potential PET-MAD (78 atoms): 2,223 s on 16 vCPUs (AMD EPYC).", "rev-vdW-DF2 search for a saddle and its ends in our DFT code, with the learned potential PET-MAD choosing the steps (78 atoms): 1,387 s on 16 vCPUs (AMD EPYC).", "rev-vdW-DF2 relaxation of a slab in our DFT code (72 atoms): 31 s on 16 vCPUs (AMD EPYC).", "rev-vdW-DF2 single point on a slab in our DFT code, with a search for lower electronic states, 3 runs (72 to 78 atoms): 19 to 474 s each on 16 vCPUs (AMD EPYC).", "r²SCAN+rVV10 single point on a slab in our DFT code, with a search for lower electronic states, 2 runs (72 to 78 atoms): 95 to 194 s each on 16 vCPUs (AMD EPYC).", "optB88-vdW single point on a slab in our DFT code, with a search for lower electronic states, 2 runs (72 to 78 atoms): 30 to 67 s each on 16 vCPUs (AMD EPYC).", "RPBE single point on a slab in our DFT code, with a search for lower electronic states, 2 runs (72 to 78 atoms): 39 to 63 s each on 16 vCPUs (AMD EPYC).", "searches for saddles and their ends with a learned potential, and not DFT (78 atoms): 47 s on one shared H100.", "rev-vdW-DF2 force constants of an adsorbate by finite differences in our DFT code (78 atoms): 722 s on 16 vCPUs (AMD EPYC)."]}